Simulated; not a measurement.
{"material": "amorphous Tm₀.₈Ti₀.₂O₁.₆ on GaN", "family": "amorphous insulators on GaN and silicon carbide", "design": {"channel": "GaN", "host": "Tm", "guest": "Ti", "share": 0.2, "nitrogen": 0}, "what": "one periodic stack of amorphous Tm₀.₈Ti₀.₂O₁.₆ and GaN(0001), with two interfaces", "formula": "Ga120Ti8Tm32H18N120O73", "method": "Quenched from the melt with the learned potential PET-MAD, and partly relaxed in r²SCAN (our DFT code) with the channel's inner planes held. The barriers use this stack's line-up, HSE06 edges for the channel, and dielectric-dependent PBE0 edges for the vibrating glass. The channel is two mirrored halves, whose backs are capped with hydrogen and face each other across a gap.", "check_against_measurements": {"summary": "Barriers for holes were compared with 18 photoemission values from three groups, mostly of simple oxides on GaN. A change of insulator within one group's values was 0.63 eV off, against 1.03 eV for predicting no change, but among the metal oxides alone it was hardly better than predicting no change. Barriers for electrons failed the same check (1.6 eV off, no better than no change), and oxynitrides, the interface's own dipole and the other properties are unchecked.", "properties": {"barrier for holes": {"bar": "missed, with an error in a change of 0.63 eV, where 0.5 was allowed and predicting no change gives 1.03", "least_change_taken_as_resolved": "0.65 eV"}}, "failed": {"barrier for electrons": "an error in a change of 1.63 eV, against a bar of 0.50 and 1.60 for predicting no change"}}, "known_limit": "Against 12 measured cases on GaN and SiC, ten of this method's conduction edges were within about 0.8 eV, as often high as low. MgO's was about 3 eV too low, and that of an oxide of Al and Ti 1.5 eV too high. So a change in the barrier for electrons between insulators was no better than predicting none. Where our DFT code holds a lanthanide's 4f shell in the core, it uses pslibrary's PAW files with an added f projector. That projector was set by agreement with VASP, so a repeat in VASP isn't wholly independent.", "caveats": ["The learned potential treated Tm as Lu. DFT has Tm with its 4f shell in the core, so the edges leave out any 4f levels.", "By our own rule, a cell is partly crystallised if its cations' strongest Bragg peak is over half a perfect crystal's. Glassy ones have 0.15 to 0.4 of it, and some lie between.", "The hybrid's gaps of these glasses can miss those of real films by about 2 eV either way. Silica's is 9.9 eV against a measured 8.9 (Afanas'ev and Stesmans, 2000), and MgO's barriers on GaN are 2.3 eV for holes and 0.1 for electrons, against a measured 1.2 and 2.8 (Supardan and colleagues, 2019)."], "quench_ps": 13.8, "partly_crystallised": false, "strongest_bragg_peak_of_the_cations": 0.253, "barriers_ev": {"electrons": 1.841, "holes": 0.603}, "r2scan_gap_at_one_k_point_ev": 2.415, "largest_force_left_ev_angstrom": 0.052, "structure_from_learned_potential": {"lattice_angstrom": [[9.567, 5.524, 0.0], [-9.567, 5.524, 0.0], [0.0, 0.0, 45.315]], "sites_fractional": [["Ga", 0.997, 0.5011, 0.6216], ["Ga", 0.1633, 0.8355, 0.6169], ["Ga", 0.0015, 0.0058, 0.6172], ["Ga", 0.1691, 0.3401, 0.6189], ["Ga", 0.3334, 0.6723, 0.6194], ["Ga", 0.3352, 0.1714, 0.6183], ["Ga", 0.5016, 0.5048, 0.6189], ["Ga", 0.6681, 0.8349, 0.6188], ["Ga", 0.4946, 0.9967, 0.6203], ["Ga", 0.6674, 0.3365, 0.62], ["Ga", 0.8354, 0.6765, 0.6199], ["Ga", 0.8334, 0.1672, 0.6105], ["N", 0.1631, 0.6651, 0.6054], ["N", 0.3332, 0.0028, 0.6045], ["N", 0.1694, 0.1738, 0.6044], ["N", 0.3345, 0.5061, 0.6051], ["N", 0.5005, 0.8363, 0.6051], ["N", 0.5033, 0.3374, 0.6049], ["N", 0.6684, 0.6699, 0.604], ["N", 0.8324, 0.001, 0.6031], ["N", 0.6639, 0.1664, 0.6061], ["N", 0.8337, 0.5046, 0.6065], ["N", 0.9993, 0.8382, 0.604], ["N", 0.9998, 0.3367, 0.6047], ["Ga", 0.1663, 0.6659, 0.5621], ["Ga", 0.3333, 0.0005, 0.5616], ["Ga", 0.1675, 0.1678, 0.5616], ["Ga", 0.3342, 0.5013, 0.562], ["Ga", 0.5, 0.8335, 0.562], ["Ga", 0.5005, 0.3343, 0.5619], ["Ga", 0.6671, 0.6667, 0.5617], ["Ga", 0.8329, 0.9979, 0.5602], ["Ga", 0.6638, 0.1665, 0.5613], ["Ga", 0.8338, 0.5011, 0.5627], ["Ga", 0.9994, 0.8332, 0.5613], ["Ga", 0.0024, 0.3361, 0.561], ["N", 0.0, 0.5, 0.5477], ["N", 0.1667, 0.8333, 0.5477], ["N", 0.0, 0.0, 0.5477], ["N", 0.1667, 0.3333, 0.5477], ["N", 0.3333, 0.6667, 0.5477], ["N", 0.3333, 0.1667, 0.5477], ["N", 0.5, 0.5, 0.5477], ["N", 0.6667, 0.8333, 0.5477], ["N", 0.5, 0.0, 0.5477], ["N", 0.6667, 0.3333, 0.5477], ["N", 0.8333, 0.6667, 0.5477], ["N", 0.8333, 0.1667, 0.5477], ["Ga", 0.0, 0.5, 0.5045], ["Ga", 0.1667, 0.8333, 0.5045], ["Ga", 0.0, 0.0, 0.5045], ["Ga", 0.1667, 0.3333, 0.5045], ["Ga", 0.3333, 0.6667, 0.5045], ["Ga", 0.3333, 0.1667, 0.5045], ["Ga", 0.5, 0.5, 0.5045], ["Ga", 0.6667, 0.8333, 0.5045], ["Ga", 0.5, 0.0, 0.5045], ["Ga", 0.6667, 0.3333, 0.5045], ["Ga", 0.8333, 0.6667, 0.5045], ["Ga", 0.8333, 0.1667, 0.5045], ["N", 0.1667, 0.6667, 0.4904], ["N", 0.3333, 1.0, 0.4904], ["N", 0.1667, 0.1667, 0.4904], ["N", 0.3333, 0.5, 0.4904], ["N", 0.5, 0.8333, 0.4904], ["N", 0.5, 0.3333, 0.4904], ["N", 0.6667, 0.6667, 0.4904], ["N", 0.8333, 1.0, 0.4904], ["N", 0.6667, 0.1667, 0.4904], ["N", 0.8333, 0.5, 0.4904], ["N", 0.0, 0.8333, 0.4904], ["N", 1.0, 0.3333, 0.4904], ["Ga", 0.1667, 0.6667, 0.4472], ["Ga", 0.3333, 1.0, 0.4472], ["Ga", 0.1667, 0.1667, 0.4472], ["Ga", 0.3333, 0.5, 0.4472], ["Ga", 0.5, 0.8333, 0.4472], ["Ga", 0.5, 0.3333, 0.4472], ["Ga", 0.6667, 0.6667, 0.4472], ["Ga", 0.8333, 1.0, 0.4472], ["Ga", 0.6667, 0.1667, 0.4472], ["Ga", 0.8333, 0.5, 0.4472], ["Ga", 0.0, 0.8333, 0.4472], ["Ga", 1.0, 0.3333, 0.4472], ["N", 0.0, 0.5, 0.4331], ["N", 0.1667, 0.8333, 0.4331], ["N", 0.0, 0.0, 0.4331], ["N", 0.1667, 0.3333, 0.4331], ["N", 0.3333, 0.6667, 0.4331], ["N", 0.3333, 0.1667, 0.4331], ["N", 0.5, 0.5, 0.4331], ["N", 0.6667, 0.8333, 0.4331], ["N", 0.5, 0.0, 0.4331], ["N", 0.6667, 0.3333, 0.4331], ["N", 0.8333, 0.6667, 0.4331], ["N", 0.8333, 0.1667, 0.4331], ["Ga", 0.0, 0.5, 0.3899], ["Ga", 0.1667, 0.8333, 0.3899], ["Ga", 0.0, 0.0, 0.3899], ["Ga", 0.1667, 0.3333, 0.3899], ["Ga", 0.3333, 0.6667, 0.3899], ["Ga", 0.3333, 0.1667, 0.3899], ["Ga", 0.5, 0.5, 0.3899], ["Ga", 0.6667, 0.8333, 0.3899], ["Ga", 0.5, 0.0, 0.3899], ["Ga", 0.6667, 0.3333, 0.3899], ["Ga", 0.8333, 0.6667, 0.3899], ["Ga", 0.8333, 0.1667, 0.3899], ["N", 0.1667, 0.6667, 0.3758], ["N", 0.3333, 1.0, 0.3758], ["N", 0.1667, 0.1667, 0.3758], ["N", 0.3333, 0.5, 0.3758], ["N", 0.5, 0.8333, 0.3758], ["N", 0.5, 0.3333, 0.3758], ["N", 0.6667, 0.6667, 0.3758], ["N", 0.8333, 1.0, 0.3758], ["N", 0.6667, 0.1667, 0.3758], ["N", 0.8333, 0.5, 0.3758], ["N", 0.0, 0.8333, 0.3758], ["N", 1.0, 0.3333, 0.3758], ["H", 0.3333, 1.0, 0.3533], ["H", 0.1667, 0.1667, 0.3533], ["H", 0.3333, 0.5, 0.3533], ["H", 0.5, 0.8333, 0.3533], ["H", 0.6667, 0.6667, 0.3533], ["H", 0.6667, 0.1667, 0.3533], ["H", 0.8333, 0.5, 0.3533], ["H", 0.0, 0.8333, 0.3533], ["H", 1.0, 0.3333, 0.3533], ["Ga", 0.9993, 0.5017, 0.9997], ["Ga", 0.1623, 0.8315, 0.9998], ["Ga", 0.998, 0.0021, 0.0018], ["Ga", 0.1669, 0.3333, 0.0005], ["Ga", 0.3299, 0.6664, 0.0019], ["Ga", 0.3282, 0.1661, 0.9991], ["Ga", 0.4973, 0.4988, 0.9995], ["Ga", 0.6638, 0.8312, 0.9991], ["Ga", 0.4995, 0.9997, 0.0076], ["Ga", 0.6674, 0.3367, 0.0013], ["Ga", 0.8341, 0.6685, 0.9991], ["Ga", 0.8359, 0.1673, 0.9988], ["N", 0.1641, 0.6682, 0.0145], ["N", 0.3314, 0.9999, 0.0136], ["N", 0.1649, 0.1665, 0.0148], ["N", 0.3326, 0.5001, 0.015], ["N", 0.4978, 0.8324, 0.0151], ["N", 0.4967, 0.3311, 0.014], ["N", 0.6653, 0.6647, 0.0133], ["N", 0.8303, 0.9997, 0.0144], ["N", 0.6682, 0.1677, 0.0137], ["N", 0.8335, 0.5028, 0.0146], ["N", 0.9978, 0.8348, 0.0147], ["N", 0.9998, 0.3343, 0.0141], ["Ga", 0.1658, 0.6666, 0.0574], ["Ga", 0.3312, 0.0001, 0.0578], ["Ga", 0.1664, 0.1669, 0.0576], ["Ga", 0.3334, 0.4994, 0.0576], ["Ga", 0.5002, 0.8316, 0.0584], ["Ga", 0.4993, 0.3334, 0.0571], ["Ga", 0.6668, 0.6661, 0.0567], ["Ga", 0.8329, 0.0, 0.0572], ["Ga", 0.6692, 0.1687, 0.0579], ["Ga", 0.8342, 0.5014, 0.0573], ["Ga", 0.9991, 0.8331, 0.0574], ["Ga", 0.0003, 0.3337, 0.057], ["N", 0.0, 0.5, 0.0714], ["N", 0.1667, 0.8333, 0.0714], ["N", 0.0, 0.0, 0.0714], ["N", 0.1667, 0.3333, 0.0714], ["N", 0.3333, 0.6667, 0.0714], ["N", 0.3333, 0.1667, 0.0714], ["N", 0.5, 0.5, 0.0714], ["N", 0.6667, 0.8333, 0.0714], ["N", 0.5, 0.0, 0.0714], ["N", 0.6667, 0.3333, 0.0714], ["N", 0.8333, 0.6667, 0.0714], ["N", 0.8333, 0.1667, 0.0714], ["Ga", 0.0, 0.5, 0.1146], ["Ga", 0.1667, 0.8333, 0.1146], ["Ga", 0.0, 0.0, 0.1146], ["Ga", 0.1667, 0.3333, 0.1146], ["Ga", 0.3333, 0.6667, 0.1146], ["Ga", 0.3333, 0.1667, 0.1146], ["Ga", 0.5, 0.5, 0.1146], ["Ga", 0.6667, 0.8333, 0.1146], ["Ga", 0.5, 0.0, 0.1146], ["Ga", 0.6667, 0.3333, 0.1146], ["Ga", 0.8333, 0.6667, 0.1146], ["Ga", 0.8333, 0.1667, 0.1146], ["N", 0.1667, 0.6667, 0.1288], ["N", 0.3333, 1.0, 0.1288], ["N", 0.1667, 0.1667, 0.1288], ["N", 0.3333, 0.5, 0.1288], ["N", 0.5, 0.8333, 0.1288], ["N", 0.5, 0.3333, 0.1288], ["N", 0.6667, 0.6667, 0.1288], ["N", 0.8333, 1.0, 0.1288], ["N", 0.6667, 0.1667, 0.1288], ["N", 0.8333, 0.5, 0.1288], ["N", 0.0, 0.8333, 0.1288], ["N", 1.0, 0.3333, 0.1288], ["Ga", 0.1667, 0.6667, 0.1719], ["Ga", 0.3333, 1.0, 0.1719], ["Ga", 0.1667, 0.1667, 0.1719], ["Ga", 0.3333, 0.5, 0.1719], ["Ga", 0.5, 0.8333, 0.1719], ["Ga", 0.5, 0.3333, 0.1719], ["Ga", 0.6667, 0.6667, 0.1719], ["Ga", 0.8333, 1.0, 0.1719], ["Ga", 0.6667, 0.1667, 0.1719], ["Ga", 0.8333, 0.5, 0.1719], ["Ga", 0.0, 0.8333, 0.1719], ["Ga", 1.0, 0.3333, 0.1719], ["N", 0.0, 0.5, 0.1861], ["N", 0.1667, 0.8333, 0.1861], ["N", 0.0, 0.0, 0.1861], ["N", 0.1667, 0.3333, 0.1861], ["N", 0.3333, 0.6667, 0.1861], ["N", 0.3333, 0.1667, 0.1861], ["N", 0.5, 0.5, 0.1861], ["N", 0.6667, 0.8333, 0.1861], ["N", 0.5, 0.0, 0.1861], ["N", 0.6667, 0.3333, 0.1861], ["N", 0.8333, 0.6667, 0.1861], ["N", 0.8333, 0.1667, 0.1861], ["Ga", 0.0, 0.5, 0.2293], ["Ga", 0.1667, 0.8333, 0.2293], ["Ga", 0.0, 0.0, 0.2293], ["Ga", 0.1667, 0.3333, 0.2293], ["Ga", 0.3333, 0.6667, 0.2293], ["Ga", 0.3333, 0.1667, 0.2293], ["Ga", 0.5, 0.5, 0.2293], ["Ga", 0.6667, 0.8333, 0.2293], ["Ga", 0.5, 0.0, 0.2293], ["Ga", 0.6667, 0.3333, 0.2293], ["Ga", 0.8333, 0.6667, 0.2293], ["Ga", 0.8333, 0.1667, 0.2293], ["N", 0.1667, 0.6667, 0.2434], ["N", 0.3333, 1.0, 0.2434], ["N", 0.1667, 0.1667, 0.2434], ["N", 0.3333, 0.5, 0.2434], ["N", 0.5, 0.8333, 0.2434], ["N", 0.5, 0.3333, 0.2434], ["N", 0.6667, 0.6667, 0.2434], ["N", 0.8333, 1.0, 0.2434], ["N", 0.6667, 0.1667, 0.2434], ["N", 0.8333, 0.5, 0.2434], ["N", 0.0, 0.8333, 0.2434], ["N", 1.0, 0.3333, 0.2434], ["H", 0.3333, 1.0, 0.2659], ["H", 0.1667, 0.1667, 0.2659], ["H", 0.3333, 0.5, 0.2659], ["H", 0.5, 0.8333, 0.2659], ["H", 0.6667, 0.6667, 0.2659], ["H", 0.6667, 0.1667, 0.2659], ["H", 0.8333, 0.5, 0.2659], ["H", 0.0, 0.8333, 0.2659], ["H", 1.0, 0.3333, 0.2659], ["Tm", 0.1763, 0.1761, 0.9268], ["Tm", 0.3257, 0.7038, 0.7554], ["O", 0.669, 0.3261, 0.6614], ["O", 0.8307, 0.9704, 0.7556], ["Tm", 0.7951, 0.9828, 0.9333], ["O", 0.4638, 0.9843, 0.661], ["O", 0.6355, 0.4337, 0.8308], ["O", 0.9349, 0.5154, 0.8241], ["Tm", 0.8219, 0.4951, 0.9335], ["Tm", 0.7061, 0.7317, 0.7509], ["Tm", 0.4672, 0.8006, 0.887], ["O", 0.4837, 0.6474, 0.767], ["Tm", 0.5152, 0.6873, 0.6853], ["Ti", 0.2104, 0.3497, 0.8072], ["Tm", 0.7582, 0.2942, 0.8174], ["O", 0.1968, 0.2702, 0.7256], ["O", 0.282, 0.6676, 0.864], ["O", 0.5562, 0.7108, 0.8605], ["Tm", 0.9958, 0.6479, 0.727], ["O", 0.341, 0.5773, 0.7178], ["O", 0.6819, 0.8427, 0.6584], ["O", 0.6513, 0.8379, 0.9602], ["O", 0.1931, 0.4925, 0.7889], ["O", 0.8196, 0.6859, 0.8649], ["Tm", 0.8425, 0.3142, 0.6935], ["O", 0.7027, 0.0686, 0.7949], ["O", 0.8594, 0.6838, 0.9578], ["O", 0.2017, 0.4619, 0.912], ["O", 0.3391, 0.1848, 0.6586], ["O", 0.5178, 0.1781, 0.9046], ["O", 0.8519, 0.168, 0.9586], ["O", 0.0546, 0.0206, 0.7132], ["Tm", 0.1692, 0.1823, 0.6801], ["O", 0.9857, 0.4678, 0.6616], ["O", 0.0866, 0.17, 0.823], ["O", 0.4753, 0.9155, 0.7522], ["O", 0.8392, 0.6964, 0.6606], ["O", 0.137, 0.3916, 0.8448], ["O", 0.985, 0.4942, 0.9597], ["Tm", 0.6499, 0.3411, 0.7472], ["O", 0.0745, 0.0459, 0.7711], ["Tm", 0.176, 0.5151, 0.6869], ["Ti", 0.0083, 0.1272, 0.7402], ["Tm", 0.319, 0.4917, 0.8729], ["O", 0.375, 0.7741, 0.806], ["O", 0.8551, 0.36, 0.9064], ["O", 0.171, 0.3543, 0.6595], ["Tm", 0.4058, 0.4453, 0.7412], ["O", 0.6535, 0.976, 0.901], ["O", 0.1776, 0.3376, 0.9595], ["Tm", 0.4984, 0.2851, 0.868], ["Tm", 0.9746, 0.8909, 0.8715], ["O", 0.5894, 0.5729, 0.715], ["O", 0.6634, 0.842, 0.7148], ["Tm", 0.2529, 0.0858, 0.7416], ["O", 0.8922, 0.1538, 0.7121], ["O", 0.0021, 0.1756, 0.9006], ["O", 0.8351, 0.3649, 0.771], ["Tm", 0.6872, 0.5197, 0.682], ["Tm", 0.694, 0.1733, 0.8877], ["Ti", 0.0097, 0.8604, 0.9413], ["Tm", 0.4773, 0.9965, 0.7947], ["O", 0.3457, 0.3147, 0.8973], ["O", 0.8894, 0.0038, 0.8518], ["O", 0.0222, 0.437, 0.7235], ["O", 0.6692, 0.3499, 0.9612], ["O", 0.3903, 0.4696, 0.8252], ["O", 0.1991, 0.7126, 0.7092], ["Tm", 0.0033, 0.3473, 0.933], ["O", 0.4501, 0.2699, 0.7245], ["O", 0.0102, 0.25, 0.7731], ["O", 0.0002, 0.0056, 0.9595], ["O", 0.3345, 0.6927, 0.661], ["O", 0.559, 0.2314, 0.7883], ["O", 0.2941, 0.9954, 0.7786], ["Tm", 0.8662, 0.0167, 0.8012], ["O", 0.4706, 0.4826, 0.9588], ["O", 0.3047, 0.9876, 0.706], ["O", 0.9966, 0.0271, 0.6566], ["O", 0.5913, 0.1688, 0.8478], ["Ti", 0.2883, 0.8502, 0.6805], ["O", 0.1425, 0.8433, 0.9601], ["Tm", 0.5215, 0.6912, 0.8129], ["O", 0.3195, 0.653, 0.9617], ["Ti", 0.0149, 0.4218, 0.7639], ["O", 0.3145, 0.1665, 0.959], ["O", 0.8772, 0.7465, 0.7254], ["O", 0.745, 0.7746, 0.8012], ["Ti", 0.3381, 0.5269, 0.9418], ["O", 0.5161, 0.5221, 0.6588], ["Tm", 0.8602, 0.8755, 0.688], ["Tm", 0.4952, 0.3108, 0.9354], ["O", 0.1517, 0.8252, 0.6574], ["O", 0.5957, 0.4785, 0.7721], ["Tm", 0.1586, 0.6117, 0.8251], ["O", 0.0891, 0.6246, 0.7669], ["O", 0.8022, 0.468, 0.7137], ["O", 0.0472, 0.8452, 0.8305], ["O", 0.8479, 0.835, 0.913], ["Ti", 0.9912, 0.1962, 0.8591], ["Tm", 0.8433, 0.6473, 0.8224], ["Tm", 0.1807, 0.037, 0.8092], ["O", 0.3637, 0.2035, 0.8307], ["Ti", 0.4929, 0.346, 0.8034], ["O", 0.1162, 0.9668, 0.9088], ["Tm", 0.6665, 0.663, 0.8957], ["Tm", 0.4853, 0.1634, 0.6865], ["O", 0.3145, 0.3002, 0.7811], ["Tm", 0.6842, 0.021, 0.7372], ["O", 0.4619, 0.6352, 0.9111], ["O", 0.6504, 0.1812, 0.7168], ["O", 0.6453, 0.4688, 0.9048], ["O", 0.8548, 0.2262, 0.8506]]}, "structure_after_r2scan": {"lattice_angstrom": [[9.567, 5.524, 0.0], [-9.567, 5.524, 0.0], [0.0, 0.0, 45.315]], "sites_fractional": [["Ga", 0.9976, 0.4996, 0.6218], ["Ga", 0.1643, 0.8341, 0.6172], ["Ga", 0.0025, 0.0048, 0.6176], ["Ga", 0.1703, 0.3379, 0.619], ["Ga", 0.3342, 0.6702, 0.6196], ["Ga", 0.3366, 0.1699, 0.6182], ["Ga", 0.5042, 0.5036, 0.6192], ["Ga", 0.6685, 0.8338, 0.6193], ["Ga", 0.4949, 0.9945, 0.6201], ["Ga", 0.6684, 0.3357, 0.6205], ["Ga", 0.836, 0.6768, 0.6199], ["Ga", 0.8346, 0.166, 0.611], ["N", 0.1642, 0.664, 0.6054], ["N", 0.3339, 0.001, 0.6044], ["N", 0.1705, 0.1722, 0.6043], ["N", 0.3361, 0.5045, 0.6052], ["N", 0.5008, 0.8345, 0.605], ["N", 0.5045, 0.336, 0.6048], ["N", 0.6692, 0.6698, 0.6039], ["N", 0.8333, 0.9999, 0.6033], ["N", 0.6646, 0.1653, 0.6062], ["N", 0.8344, 0.5041, 0.6066], ["N", 0.0012, 0.8381, 0.6039], ["N", 0.001, 0.3355, 0.6047], ["Ga", 0.1664, 0.6657, 0.5624], ["Ga", 0.3333, 0.0002, 0.5618], ["Ga", 0.1676, 0.1677, 0.5618], ["Ga", 0.3345, 0.5012, 0.5623], ["Ga", 0.5001, 0.8332, 0.5622], ["Ga", 0.5008, 0.3343, 0.5621], ["Ga", 0.6671, 0.6668, 0.5619], ["Ga", 0.8329, 0.9977, 0.5606], ["Ga", 0.6639, 0.1664, 0.5616], ["Ga", 0.8338, 0.5012, 0.563], ["Ga", 0.9996, 0.8332, 0.5615], ["Ga", 0.0025, 0.336, 0.5613], ["N", 0.0, 0.5, 0.5477], ["N", 0.1667, 0.8333, 0.5477], ["N", 0.0, 0.0, 0.5477], ["N", 0.1667, 0.3333, 0.5477], ["N", 0.3333, 0.6667, 0.5477], ["N", 0.3333, 0.1667, 0.5477], ["N", 0.5, 0.5, 0.5477], ["N", 0.6667, 0.8333, 0.5477], ["N", 0.5, 0.0, 0.5477], ["N", 0.6667, 0.3333, 0.5477], ["N", 0.8333, 0.6667, 0.5477], ["N", 0.8333, 0.1667, 0.5477], ["Ga", 0.0, 0.5, 0.5045], ["Ga", 0.1667, 0.8333, 0.5045], ["Ga", 0.0, 0.0, 0.5045], ["Ga", 0.1667, 0.3333, 0.5045], ["Ga", 0.3333, 0.6667, 0.5045], ["Ga", 0.3333, 0.1667, 0.5045], ["Ga", 0.5, 0.5, 0.5045], ["Ga", 0.6667, 0.8333, 0.5045], ["Ga", 0.5, 0.0, 0.5045], ["Ga", 0.6667, 0.3333, 0.5045], ["Ga", 0.8333, 0.6667, 0.5045], ["Ga", 0.8333, 0.1667, 0.5045], ["N", 0.1667, 0.6667, 0.4904], ["N", 0.3333, 1.0, 0.4904], ["N", 0.1667, 0.1667, 0.4904], ["N", 0.3333, 0.5, 0.4904], ["N", 0.5, 0.8333, 0.4904], ["N", 0.5, 0.3333, 0.4904], ["N", 0.6667, 0.6667, 0.4904], ["N", 0.8333, 1.0, 0.4904], ["N", 0.6667, 0.1667, 0.4904], ["N", 0.8333, 0.5, 0.4904], ["N", 0.0, 0.8333, 0.4904], ["N", 1.0, 0.3333, 0.4904], ["Ga", 0.1667, 0.6667, 0.4472], ["Ga", 0.3333, 1.0, 0.4472], ["Ga", 0.1667, 0.1667, 0.4472], ["Ga", 0.3333, 0.5, 0.4472], ["Ga", 0.5, 0.8333, 0.4472], ["Ga", 0.5, 0.3333, 0.4472], ["Ga", 0.6667, 0.6667, 0.4472], ["Ga", 0.8333, 1.0, 0.4472], ["Ga", 0.6667, 0.1667, 0.4472], ["Ga", 0.8333, 0.5, 0.4472], ["Ga", 0.0, 0.8333, 0.4472], ["Ga", 1.0, 0.3333, 0.4472], ["N", 0.0, 0.5, 0.4331], ["N", 0.1667, 0.8333, 0.4331], ["N", 0.0, 0.0, 0.4331], ["N", 0.1667, 0.3333, 0.4331], ["N", 0.3333, 0.6667, 0.4331], ["N", 0.3333, 0.1667, 0.4331], ["N", 0.5, 0.5, 0.4331], ["N", 0.6667, 0.8333, 0.4331], ["N", 0.5, 0.0, 0.4331], ["N", 0.6667, 0.3333, 0.4331], ["N", 0.8333, 0.6667, 0.4331], ["N", 0.8333, 0.1667, 0.4331], ["Ga", 0.0, 0.5, 0.3899], ["Ga", 0.1667, 0.8333, 0.3899], ["Ga", 0.0, 0.0, 0.3899], ["Ga", 0.1667, 0.3333, 0.3899], ["Ga", 0.3333, 0.6667, 0.3899], ["Ga", 0.3333, 0.1667, 0.3899], ["Ga", 0.5, 0.5, 0.3899], ["Ga", 0.6667, 0.8333, 0.3899], ["Ga", 0.5, 0.0, 0.3899], ["Ga", 0.6667, 0.3333, 0.3899], ["Ga", 0.8333, 0.6667, 0.3899], ["Ga", 0.8333, 0.1667, 0.3899], ["N", 0.1667, 0.6667, 0.3758], ["N", 0.3333, 1.0, 0.3758], ["N", 0.1667, 0.1667, 0.3758], ["N", 0.3333, 0.5, 0.3758], ["N", 0.5, 0.8333, 0.3758], ["N", 0.5, 0.3333, 0.3758], ["N", 0.6667, 0.6667, 0.3758], ["N", 0.8333, 1.0, 0.3758], ["N", 0.6667, 0.1667, 0.3758], ["N", 0.8333, 0.5, 0.3758], ["N", 0.0, 0.8333, 0.3758], ["N", 1.0, 0.3333, 0.3758], ["H", 0.3333, 1.0, 0.3533], ["H", 0.1667, 0.1667, 0.3533], ["H", 0.3333, 0.5, 0.3533], ["H", 0.5, 0.8333, 0.3533], ["H", 0.6667, 0.6667, 0.3533], ["H", 0.6667, 0.1667, 0.3533], ["H", 0.8333, 0.5, 0.3533], ["H", 0.0, 0.8333, 0.3533], ["H", 1.0, 0.3333, 0.3533], ["Ga", 0.9995, 0.5011, 0.9994], ["Ga", 0.1632, 0.8315, 0.9996], ["Ga", 0.9988, 0.0019, 0.0017], ["Ga", 0.1663, 0.3321, 0.0016], ["Ga", 0.3292, 0.665, 0.0014], ["Ga", 0.3279, 0.166, 0.9988], ["Ga", 0.4979, 0.4974, 0.9998], ["Ga", 0.6641, 0.8299, 0.9993], ["Ga", 0.4997, 0.9995, 0.0072], ["Ga", 0.6684, 0.337, 0.0012], ["Ga", 0.8356, 0.6683, 0.9989], ["Ga", 0.8359, 0.1666, 0.9989], ["N", 0.1644, 0.6677, 0.0144], ["N", 0.3318, 0.0001, 0.0136], ["N", 0.1652, 0.1655, 0.0152], ["N", 0.3337, 0.5002, 0.0151], ["N", 0.4974, 0.8316, 0.0148], ["N", 0.497, 0.3301, 0.0141], ["N", 0.6662, 0.6636, 0.0134], ["N", 0.8307, 0.999, 0.0144], ["N", 0.6684, 0.1674, 0.0137], ["N", 0.8346, 0.5027, 0.0146], ["N", 0.999, 0.835, 0.0147], ["N", 0.9991, 0.3339, 0.0143], ["Ga", 0.1657, 0.6665, 0.0572], ["Ga", 0.3311, 0.0001, 0.0575], ["Ga", 0.1665, 0.1666, 0.0576], ["Ga", 0.3336, 0.4996, 0.0575], ["Ga", 0.4999, 0.8314, 0.0581], ["Ga", 0.4992, 0.3331, 0.0569], ["Ga", 0.667, 0.6658, 0.0566], ["Ga", 0.8331, 0.0, 0.0571], ["Ga", 0.6691, 0.1686, 0.0577], ["Ga", 0.8344, 0.5015, 0.0572], ["Ga", 0.9992, 0.8331, 0.0572], ["Ga", 0.0, 0.3338, 0.057], ["N", 0.0, 0.5, 0.0714], ["N", 0.1667, 0.8333, 0.0714], ["N", 0.0, 0.0, 0.0714], ["N", 0.1667, 0.3333, 0.0714], ["N", 0.3333, 0.6667, 0.0714], ["N", 0.3333, 0.1667, 0.0714], ["N", 0.5, 0.5, 0.0714], ["N", 0.6667, 0.8333, 0.0714], ["N", 0.5, 0.0, 0.0714], ["N", 0.6667, 0.3333, 0.0714], ["N", 0.8333, 0.6667, 0.0714], ["N", 0.8333, 0.1667, 0.0714], ["Ga", 0.0, 0.5, 0.1146], ["Ga", 0.1667, 0.8333, 0.1146], ["Ga", 0.0, 0.0, 0.1146], ["Ga", 0.1667, 0.3333, 0.1146], ["Ga", 0.3333, 0.6667, 0.1146], ["Ga", 0.3333, 0.1667, 0.1146], ["Ga", 0.5, 0.5, 0.1146], ["Ga", 0.6667, 0.8333, 0.1146], ["Ga", 0.5, 0.0, 0.1146], ["Ga", 0.6667, 0.3333, 0.1146], ["Ga", 0.8333, 0.6667, 0.1146], ["Ga", 0.8333, 0.1667, 0.1146], ["N", 0.1667, 0.6667, 0.1288], ["N", 0.3333, 1.0, 0.1288], ["N", 0.1667, 0.1667, 0.1288], ["N", 0.3333, 0.5, 0.1288], ["N", 0.5, 0.8333, 0.1288], ["N", 0.5, 0.3333, 0.1288], ["N", 0.6667, 0.6667, 0.1288], ["N", 0.8333, 1.0, 0.1288], ["N", 0.6667, 0.1667, 0.1288], ["N", 0.8333, 0.5, 0.1288], ["N", 0.0, 0.8333, 0.1288], ["N", 1.0, 0.3333, 0.1288], ["Ga", 0.1667, 0.6667, 0.1719], ["Ga", 0.3333, 1.0, 0.1719], ["Ga", 0.1667, 0.1667, 0.1719], ["Ga", 0.3333, 0.5, 0.1719], ["Ga", 0.5, 0.8333, 0.1719], ["Ga", 0.5, 0.3333, 0.1719], ["Ga", 0.6667, 0.6667, 0.1719], ["Ga", 0.8333, 1.0, 0.1719], ["Ga", 0.6667, 0.1667, 0.1719], ["Ga", 0.8333, 0.5, 0.1719], ["Ga", 0.0, 0.8333, 0.1719], ["Ga", 1.0, 0.3333, 0.1719], ["N", 0.0, 0.5, 0.1861], ["N", 0.1667, 0.8333, 0.1861], ["N", 0.0, 0.0, 0.1861], ["N", 0.1667, 0.3333, 0.1861], ["N", 0.3333, 0.6667, 0.1861], ["N", 0.3333, 0.1667, 0.1861], ["N", 0.5, 0.5, 0.1861], ["N", 0.6667, 0.8333, 0.1861], ["N", 0.5, 0.0, 0.1861], ["N", 0.6667, 0.3333, 0.1861], ["N", 0.8333, 0.6667, 0.1861], ["N", 0.8333, 0.1667, 0.1861], ["Ga", 0.0, 0.5, 0.2293], ["Ga", 0.1667, 0.8333, 0.2293], ["Ga", 0.0, 0.0, 0.2293], ["Ga", 0.1667, 0.3333, 0.2293], ["Ga", 0.3333, 0.6667, 0.2293], ["Ga", 0.3333, 0.1667, 0.2293], ["Ga", 0.5, 0.5, 0.2293], ["Ga", 0.6667, 0.8333, 0.2293], ["Ga", 0.5, 0.0, 0.2293], ["Ga", 0.6667, 0.3333, 0.2293], ["Ga", 0.8333, 0.6667, 0.2293], ["Ga", 0.8333, 0.1667, 0.2293], ["N", 0.1667, 0.6667, 0.2434], ["N", 0.3333, 1.0, 0.2434], ["N", 0.1667, 0.1667, 0.2434], ["N", 0.3333, 0.5, 0.2434], ["N", 0.5, 0.8333, 0.2434], ["N", 0.5, 0.3333, 0.2434], ["N", 0.6667, 0.6667, 0.2434], ["N", 0.8333, 1.0, 0.2434], ["N", 0.6667, 0.1667, 0.2434], ["N", 0.8333, 0.5, 0.2434], ["N", 0.0, 0.8333, 0.2434], ["N", 1.0, 0.3333, 0.2434], ["H", 0.3333, 1.0, 0.2659], ["H", 0.1667, 0.1667, 0.2659], ["H", 0.3333, 0.5, 0.2659], ["H", 0.5, 0.8333, 0.2659], ["H", 0.6667, 0.6667, 0.2659], ["H", 0.6667, 0.1667, 0.2659], ["H", 0.8333, 0.5, 0.2659], ["H", 0.0, 0.8333, 0.2659], ["H", 1.0, 0.3333, 0.2659], ["Tm", 0.1769, 0.1828, 0.9257], ["Tm", 0.3274, 0.6942, 0.7562], ["O", 0.6728, 0.3241, 0.6617], ["O", 0.8357, 0.9577, 0.7552], ["Tm", 0.7975, 0.9782, 0.9337], ["O", 0.4642, 0.9792, 0.6606], ["O", 0.6409, 0.4187, 0.8312], ["O", 0.9343, 0.5069, 0.8244], ["Tm", 0.8243, 0.4958, 0.9325], ["Tm", 0.7053, 0.7199, 0.7509], ["Tm", 0.4545, 0.7927, 0.8887], ["O", 0.4841, 0.6352, 0.7678], ["Tm", 0.5161, 0.6795, 0.6857], ["Ti", 0.216, 0.3418, 0.8076], ["Tm", 0.7586, 0.2884, 0.8169], ["O", 0.1966, 0.2639, 0.7261], ["O", 0.2685, 0.6527, 0.8668], ["O", 0.5397, 0.6949, 0.8618], ["Tm", 0.9989, 0.639, 0.7275], ["O", 0.3422, 0.5693, 0.7181], ["O", 0.6812, 0.8429, 0.6587], ["O", 0.6508, 0.8309, 0.9604], ["O", 0.1956, 0.4809, 0.7888], ["O", 0.8096, 0.681, 0.8651], ["Tm", 0.8447, 0.3017, 0.6934], ["O", 0.7065, 0.0606, 0.7932], ["O", 0.8641, 0.6839, 0.9582], ["O", 0.2035, 0.4254, 0.9123], ["O", 0.3425, 0.1796, 0.6583], ["O", 0.5278, 0.1703, 0.9046], ["O", 0.8494, 0.1643, 0.9588], ["O", 0.0607, 0.0115, 0.7137], ["Tm", 0.1743, 0.1778, 0.6807], ["O", 0.9862, 0.4619, 0.6615], ["O", 0.0925, 0.1626, 0.824], ["O", 0.4772, 0.9059, 0.754], ["O", 0.8432, 0.7031, 0.66], ["O", 0.1414, 0.3859, 0.8447], ["O", 0.9862, 0.4922, 0.9594], ["Tm", 0.6522, 0.3316, 0.7471], ["O", 0.0788, 0.0382, 0.7718], ["Tm", 0.1773, 0.5087, 0.6873], ["Ti", 0.012, 0.117, 0.7403], ["Tm", 0.3254, 0.4842, 0.8728], ["O", 0.3766, 0.7616, 0.8078], ["O", 0.8568, 0.3574, 0.9059], ["O", 0.1751, 0.3495, 0.6594], ["Tm", 0.4047, 0.4349, 0.7415], ["O", 0.652, 0.9623, 0.9011], ["O", 0.173, 0.3321, 0.9612], ["Tm", 0.5039, 0.2741, 0.8673], ["Tm", 0.9712, 0.8855, 0.8719], ["O", 0.5866, 0.5616, 0.7153], ["O", 0.6598, 0.8314, 0.7158], ["Tm", 0.2574, 0.0762, 0.7426], ["O", 0.8935, 0.138, 0.7114], ["O", 0.989, 0.1622, 0.9007], ["O", 0.838, 0.3559, 0.7709], ["Tm", 0.703, 0.5257, 0.6834], ["Tm", 0.7016, 0.1625, 0.8869], ["Ti", 0.0152, 0.8629, 0.9414], ["Tm", 0.4801, 0.9875, 0.7968], ["O", 0.3514, 0.3012, 0.896], ["O", 0.8882, 0.9975, 0.851], ["O", 0.0234, 0.4269, 0.7235], ["O", 0.6727, 0.3513, 0.9613], ["O", 0.3948, 0.4583, 0.8257], ["O", 0.2011, 0.7051, 0.7093], ["Tm", 0.0018, 0.3422, 0.9332], ["O", 0.4506, 0.2602, 0.7247], ["O", 0.0085, 0.2368, 0.7734], ["O", 0.0007, 0.0049, 0.9597], ["O", 0.3354, 0.6856, 0.661], ["O", 0.5608, 0.2213, 0.788], ["O", 0.2954, 0.9829, 0.7797], ["Tm", 0.8719, 0.0117, 0.8006], ["O", 0.4685, 0.4749, 0.9592], ["O", 0.3088, 0.981, 0.7062], ["O", 0.9988, 0.0293, 0.6567], ["O", 0.5905, 0.1473, 0.847], ["Ti", 0.2904, 0.8441, 0.6806], ["O", 0.1483, 0.8439, 0.9599], ["Tm", 0.5254, 0.6819, 0.8136], ["O", 0.313, 0.644, 0.9614], ["Ti", 0.0176, 0.4101, 0.764], ["O", 0.3119, 0.1654, 0.9588], ["O", 0.8681, 0.7271, 0.7223], ["O", 0.7469, 0.7657, 0.8013], ["Ti", 0.3369, 0.5168, 0.9429], ["O", 0.5273, 0.521, 0.6587], ["Tm", 0.8613, 0.8798, 0.6887], ["Tm", 0.4966, 0.2987, 0.9347], ["O", 0.1549, 0.822, 0.6574], ["O", 0.6029, 0.4714, 0.7728], ["Tm", 0.1564, 0.5967, 0.8263], ["O", 0.0914, 0.614, 0.7672], ["O", 0.807, 0.4568, 0.7142], ["O", 0.0439, 0.8342, 0.8318], ["O", 0.8501, 0.8289, 0.9138], ["Ti", 0.9936, 0.19, 0.8588], ["Tm", 0.8399, 0.6377, 0.8231], ["Tm", 0.1821, 0.0262, 0.8102], ["O", 0.3689, 0.1926, 0.8306], ["Ti", 0.4955, 0.3362, 0.803], ["O", 0.1179, 0.9695, 0.909], ["Tm", 0.6618, 0.659, 0.8972], ["Tm", 0.4888, 0.1582, 0.6865], ["O", 0.3192, 0.2891, 0.7815], ["Tm", 0.6861, 0.013, 0.7391], ["O", 0.4539, 0.6275, 0.9123], ["O", 0.6529, 0.172, 0.7168], ["O", 0.6436, 0.4648, 0.9054], ["O", 0.8604, 0.2229, 0.8493]]}, "definitions": "The barrier for holes is the channel's valence edge less the insulator's, and that for electrons is the insulator's conduction edge less the channel's. By our own rule, the glass's valence edge passes over one filled level for every 20 anions, which in oxides usually puts it 0.2 to 0.7 eV under the highest, and with nitrogen can put it further. Its conduction edge passes over up to as many empty levels that are spread over fewer than ten atoms.", "run_times": ["r²SCAN and HSE06 on the channel's crystal in our DFT code (4 atoms): 11 s on 16 vCPUs (Intel Xeon).", "melt, quench and vibrations of the glass with PET-MAD, 6 runs (104 atoms): 790 to 1,657 s each on 4 vCPUs (AMD EPYC, Intel Xeon).", "r²SCAN relaxation of the glass in our DFT code, 6 runs (104 atoms): 150 to 540 s each on 16 vCPUs (AMD EPYC, Intel Xeon).", "levels of the glass in our DFT code, once with HSE06 and twice with dielectric-dependent PBE0, 6 runs (104 atoms): 313 to 542 s each on 16 vCPUs (AMD EPYC, Intel Xeon).", "melt and quench of the insulator on the channel with PET-MAD, 10 runs (281 atoms): 773 to 3,051 s each on 16 vCPUs (AMD EPYC, Intel Xeon).", "r²SCAN relaxation of the stack in our DFT code, 10 runs (371 atoms): 393 to 1,721 s each on 16 vCPUs (AMD EPYC, Intel Xeon)."]}